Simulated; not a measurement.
{"formula": "Sr4GeSe5", "space_group": "I4", "property": "piezoelectric response", "method": {"name": "r²SCAN+rVV10, from the Berry phases and stresses of strained cells, the Born charges and the vibrations at Γ, at 0 K, with the response to a field in r²SCAN", "program": "dft", "known_error": "In our tests of r²SCAN on three crystals like wurtzite, d₃₃ was 2 to 20% from the measured one, and a soft crystal's coefficients, or those whose electrons' and atoms' parts largely cancel, can be much further off."}, "notes": ["The coefficients are the independent ones of one domain, in Voigt's notation, with x along a and y in the plane of a and b. e is for a held strain, and d for a free crystal. Both change sign in the inverted crystal.", "The remaining notes are on the crystal's structure and ground state.", "The gap in r²SCAN+rVV10 is typically 20 to 30% too narrow, by our tests."], "caution": "Some of these results are doubtful; see the notes after them.", "values": {"largest_longitudinal_e_C_per_m2": null, "largest_longitudinal_d_pC_per_N": null, "largest_shear_d_pC_per_N": null, "size_of_hydrostatic_d_pC_per_N": null, "largest_longitudinal_g_mV_m_per_N": null, "largest_thickness_coupling_k2_percent": null, "largest_shear_thickness_coupling_k2_percent": null, "largest_clamped_film_e31f_C_per_m2": null, "largest_harvesting_figure_GPa": null, "e_C_per_m2": null, "d_pC_per_N": null}, "structure": {"cell": {"a": 9.719, "c": 6.2}, "sites": [["Sr", "8c", 0.0997, 0.3, 0], ["Ge", "2a", 0, 0, 0.4629], ["Se", "2a", 0, 0, 0.056], ["Se", "8c", 0.0968, 0.2913, 0.4988]], "relaxed_in": "r²SCAN+rVV10", "starting_structure": "a calculated one from the Alexandria database"}, "ground_state": {"method": "r²SCAN+rVV10", "program": "dft", "energy_above_hull_meV_per_atom": 57, "magnetic_order": "none"}, "notes_on_the_results": {"notes": ["The numbers that follow are only as calculated, and are too unsure to count as results. A small error in the forces would change the coefficients e by more than a quarter, mostly through the vibration at 18 cm⁻¹. That vibration's kinetic energy is 63% Ge and 32% Se.", "Piezoelectric stress coefficients, with x along a and y in the plane of a and b: e₁₄ = 1.51, e₁₅ = −4.63, e₃₁ = −0.14 and e₃₃ = −0.06 C/m². Strain coefficients, for a free crystal, as calculated but too unsure to count: d₁₄ = 319, d₁₅ = −981, d₃₁ = −1.1 and d₃₃ = −0.3 pC/N.", "Elastic constants, with the atoms free and no field: C₁₁ = 100, C₁₂ = 22.7, C₁₃ = 13.2, C₃₃ = 105, C₄₄ = 4.7, C₆₆ = 30.5 and C₁₆ = −13.6 GPa.", "The longitudinal e is largest in size along any direction 55° from c, at −3.63 C/m². Of that, −0.03 comes from the electrons with the atoms held, and −3.60 from the atoms' shifts, which follow the vibration at 18 cm⁻¹ (63% Ge and 32% Se, by kinetic energy).", "The coupling k² of a plate's longitudinal thickness vibration is too unsure to count as a result, since a strain or a vibration is so soft that a small error in its stiffness would change it by more than a quarter. A shear thickness vibration's k² is too unsure to count as a result, since a small error in the forces would change it by more than a quarter.", "A clamped film's transverse coefficient e₃₁,f is too unsure to count as a result, since a small error in the forces would change it by more than a quarter.", "The strain coefficients d are too unsure to count one by one, since together they would change by more than a quarter with C₁₁, C₂₂, … C₆₆ each 1 GPa stiffer and the vibrations stiffer by their likely error. Most of that change comes from the vibrations, the lowest of which is at 18 cm⁻¹. So stiffened, the largest longitudinal d would be 81.2 pC/N and the largest shear coefficient would be 210 pC/N. A plate's largest voltage coefficient g is less sensitive, and is 124 mV m/N in size, with the field along any direction 23° from c. The hydrostatic coefficient, which is the polarisation that an equal pressure on all sides gives, is less sensitive, and is 2.5 pC/N in size. For a field along the polar axis, in whichever sense gives the larger result, the least of the three principal strain coefficients is 0.3 pC/N. That is no further from zero than its error of 0.8 pC/N, so its sign isn't settled.", "Those oversensitive figures came out as follows: the longitudinal k² 18.0%, the shear k² 72.2%, e₃₁,f 11.37 C/m², e₃₁,f²/ε 41.7 GPa, the largest longitudinal d 378.0 pC/N and the largest shear coefficient 980.9 pC/N.", "The lowest vibration at Γ, at 18 cm⁻¹, is too near zero to tell whether the crystal would distort."]}, "run_times": {"this_property": ["r²SCAN+rVV10 finite-difference Γ-point phonons with their ground state (10 atoms, 48 k-points): 72 s on 16 vCPUs (Intel Xeon).", "r²SCAN DFPT permittivity and Born charges with their ground state (10 atoms, 48 k-points, further k-points of its own for the field's response): 38 s on 16 vCPUs (AMD EPYC).", "r²SCAN+rVV10 single point with Berry-phase polarisation, 5 runs (10 atoms, 4×4×4 k-mesh): 22 to 44 s each on 4 vCPUs (Intel Xeon), summing to 2.9 min.", "Together these used 41 vCPU-minutes."]}}